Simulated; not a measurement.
{"formula": "ScNbNi14", "space_group": "P4/mmm", "property": "Bader charges", "method": {"name": "r²SCAN, with Bader's analysis of the density", "program": "our DFT code", "known_error": "In our tests on over 100 crystals, our DFT code's and VASP's mean charges of an element differed by 0.01 e in the median, and by about 0.3 e at most, in perchlorates, where our DFT code's match a calculation with all the electrons."}, "notes": ["Sites are numbered by element in the order of the structure's list, and are given only where an element's atoms differ by 0.05 e or more.", "A Bader charge is not an oxidation state: in a salt it's usually smaller, and in an alloy it also counts how the atoms share the space.", "Our own script averages the atoms' charges, and gives any maximum of the density on a bond between two like atoms of a non-metal or metalloid to those atoms.", "Electrons between the atoms, as in an electride, count as an atom's unless the density has a maximum there.", "The remaining notes are on the crystal's structure and ground state.", "r²SCAN can give a metal moments that are too large, or that the real one lacks, and can choose the wrong order."], "structure": {"cell": {"a": 5.059, "c": 7.114}, "sites": [["Sc", "1a", 0, 0, 0], ["Nb", "1c", 0.5, 0.5, 0], ["Ni", "1b", 0, 0, 0.5], ["Ni", "1d", 0.5, 0.5, 0.5], ["Ni", "2e", 0, 0.5, 0.5], ["Ni", "2f", 0, 0.5, 0], ["Ni", "8r", 0.2522, 0.2522, 0.2633]], "relaxed_in": "r²SCAN", "starting_structure": "a calculated one from the Alexandria database"}, "values": {"mean_charges_e": {"Sc": 1.5, "Nb": 1.24, "Ni": -0.2}, "charges_of_unlike_sites_e": {"Ni1": -0.01, "Ni2": 0.06, "Ni3": -0.02, "Ni4": -0.46, "Ni5": -0.23}, "mean_basin_volumes_Å3": {"Sc": 9.0, "Nb": 12.3, "Ni": 11.5}}, "ground_state": {"method": "r²SCAN", "program": "our DFT code", "energy_above_hull_meV_per_atom": 47, "magnetic_order": "ferromagnetic"}, "run_times": {"this_property": ["Our DFT code, r²SCAN single point with Bader charges (16 atoms, 1,176 k-points, spin-polarised): 2.5 min on 16 vCPUs (Intel Xeon)."]}}